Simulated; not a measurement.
{"fragment": "CH3CH2C", "formula": "C3H5", "face": "C49-TiSi₂(021)", "about": "Part of a network of reactions for the thermal atomic layer deposition of TiSi2 on itself. The slab was cut from the crystal at rev-vdW-DF2's lattice (a = 3.537, b = 13.585, c = 3.572 Å), and is 8.6 Å thick, with its lowest 56% of atoms held and Si outermost. In rev-vdW-DF2 it had the lowest surface energy, by only 0.1%, of 34 endings of 9 low-index faces that aren't polar, each in its smallest cell, at chemical potentials midway between those of the film's equilibria with its two neighbouring solids. In rev-vdW-DF2's tests of this slab with Cl, CO and an adatom, a finer k-mesh than the energies' moved an energy of adsorption by up to 0.010 eV (0.7%), a wider cell (where the site was the same) by 0.01 eV (0.8%), and more held layers by 0.04 eV (3.3%), where the percentages are of those energies' mean size. By rev-vdW-DF2's static energies this ending would take up more Si even at the film's Si-poor limit, so a lone fragment here binds to a face that would probably be partly covered. The solid TiSi2 of a cycle's reactions is the usual form, against which this one's static energy is -0.015 eV an atom in rev-vdW-DF2. The film is taken to be this form of the crystal, though it may grow in another, or be amorphous.", "method": "Plane-wave PAW DFT. rev-vdW-DF2 made the structures and vibrations, from starts that learned potentials proposed, and r²SCAN+rVV10, optB88-vdW and RPBE are single points on those structures. optB88-vdW is close kin to rev-vdW-DF2, so their agreement shows little, and RPBE has no dispersion, so it binds large fragments too weakly. A star marks what is adsorbed. Each fragment is alone in its cell on a clean face, where a film that grows is crowded and rough. Energies are electronic, with no zero-point energy unless they say so. The slab is Ti30Si60, with its lowest 50 atoms held, in a cell of 1.36 nm² by 25 Å, with a dipole correction. Its k-mesh is 2×2 shifted for structures and 3×3 for energies, which are extrapolated from a Gaussian smearing of 0.2 eV. Each energy had a search for lower electronic states. rev-vdW-DF2's also tested for a magnet, and the other methods have spin only where it found one. Free molecules and solids were relaxed in rev-vdW-DF2 too, in cells and meshes of their own, and each method has one cutoff for them and the slab. Atoms count as bonded within 1.22 times the sum of their covalent radii plus 0.1 Å, and hollows of different stacking aren't told apart. Wavenumbers are with the slab held still, so by the reduced mass the stretch of a bond to one of its atoms is too low, by up to about half where that atom is much the lighter.", "search": "The learned potential PET-MAD relaxed 112 starts, which were made by docking it at random sites. It then tried 64 changes to the lowest. Another learned potential relaxed 144 more starts. DFT relaxed 4 of the proposed structures.", "known_errors": ["Against 9 binding energies of H, O and small molecules on Ru, Rh and Ir, derived from measurements, the mean absolute error was 0.33 eV (29% of the mean size) in rev-vdW-DF2, 0.49 (43%) in r²SCAN+rVV10, 0.33 (29%) in optB88-vdW and 0.29 (25%) in RPBE. In rev-vdW-DF2, all of them were too strong. RPBE's error is mostly that of NH₃ and two alkanes, which it binds too weakly or not at all. In rev-vdW-DF2, 7 differences between them of over 0.2 eV (0.61 on average) were 25% off, and 100% had the right sign. So rev-vdW-DF2 missed our pass mark (0.2 eV and 25%, with differences under 50% off and 85% right in sign). Trends between faces are barely tested. No measured case had a halogen, a precursor or a large ligand, or was on Mo or a compound.", "A random 75 early fragments were searched again, about three times as hard and from another seed. In rev-vdW-DF2 that found a state over 0.1 eV lower (3% of a mean formation energy) in 6 of them, by at most 0.8 eV. The larger ones among them had had about 50 to 65 starts on PET-MAD, where later ones have 112."], "formation_energy_eV": {"reaction": "3 CH4(g) → CH3CH2C* + 3.5 H2(g)", "rev-vdW-DF2": 1.91, "r²SCAN+rVV10": 2.11, "optB88-vdW": 1.9, "RPBE": 2.87, "range": "0.97 eV, 44% of their mean size (0.21 eV without RPBE)", "signs": "agree"}, "in_rev-vdW-DF2": {"bonded": "C to 2 Si and 2 Ti", "bonds_to_the_slab_Å": {"C1–Si(s)": [1.85, 1.89], "C1–Ti(s)": [2.4, 2.55]}, "own_bonds_Å": {"C1–C2": 1.56, "C2–H3": 1.1, "C2–H4": 1.11, "C2–C5": 1.53, "C5–H6": 1.1, "C5–H7": 1.1, "C5–H8": 1.1}, "bader_charge_e": -1.73, "bader_charges_e": {"C1": -1.79, "C2": 0.06, "H3": 0.0, "H4": -0.01, "C5": 0.03, "H6": 0.0, "H7": -0.01, "H8": -0.01}, "work_function_eV": {"clean": 4.95, "with_it": 4.66}, "d_band_centre_of_the_bonded_atoms_when_clean_eV": 1.01, "largest_move_of_a_slab_atom_Å": 0.11, "wavenumbers_cm-1": "43 64 159 185 265 288 476 669 780 852 996 1040 1068 1238 1275 1356 1427 1434 1444 2894 2926 2933 2990 3006", "structure_Å": "C1 0.00 0.00 0.45; C2 0.17 0.03 2.00; H3 1.24 0.11 2.23; H4 -0.16 -0.94 2.42; C5 -0.60 1.17 2.67; H6 -0.47 1.13 3.76; H7 -0.25 2.15 2.31; H8 -1.68 1.10 2.45; Ti(s) 1.08 -1.29 -1.26; Ti(s) -1.59 1.03 -1.26; Si(s) 1.00 1.33 -0.38; Si(s) -1.29 -1.32 0.03"}, "run_times": ["a search for a fragment's poses with the learned potential PET-MAD (98 atoms): 470 s on 16 vCPUs (Intel Xeon).", "relaxations with a learned potential, and not DFT (98 atoms): 22 s on one shared H100.", "rev-vdW-DF2 relaxation of a slab, 5 runs (90 to 98 atoms): 52 to 595 s each on 16 vCPUs (AMD EPYC, Intel Xeon).", "rev-vdW-DF2 single point on a slab, with a search for lower electronic states, 3 runs (90 to 98 atoms): 31 to 292 s each on 16 vCPUs (AMD EPYC, Intel Xeon).", "r²SCAN+rVV10 single point on a slab, with a search for lower electronic states, 2 runs (90 to 98 atoms): 119 to 142 s each on 16 vCPUs (AMD EPYC).", "optB88-vdW single point on a slab, with a search for lower electronic states, 2 runs (90 to 98 atoms): 33 to 161 s each on 16 vCPUs (AMD EPYC, Intel Xeon).", "RPBE single point on a slab, with a search for lower electronic states, 2 runs (90 to 98 atoms): 44 to 52 s each on 16 vCPUs (AMD EPYC).", "rev-vdW-DF2 force constants of an adsorbate by finite differences in the DFT code, 2 runs (98 atoms): 558 to 673 s each on 16 vCPUs (AMD EPYC)."]}